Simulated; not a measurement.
{"formula": "In3GaO6", "space_group": "Cmc2_1", "property": "pair of antisites", "of": {"defect": "Ga and In on each other's sites", "charge": 0}, "method": {"name": "r²SCAN supercell, relaxed in a fixed cell", "program": "dft", "known_error": "It wasn't checked against measurement; in our tests larger cells changed it by up to 0.52 eV, and may change it by more where the two atoms aren't neighbours or leave their sites."}, "notes": ["Only the neutral defect was calculated, though in a crystal with a gap a charged one may cost less.", "An element's sites are numbered in the order in which the structure lists them.", "The remaining notes are on the crystal's structure and ground state.", "The gap of an oxide of Zn, Cd, In or tetravalent Sn in r²SCAN is often half the real one."], "caution": "The crystal's structure or ground state is in some doubt; see the notes after the results.", "values": {"energy_to_exchange_two_nearby_atoms_eV": null}, "structure": {"cell": {"a": 8.538, "b": 10.866, "c": 5.226}, "sites": [["In", "4a", 0, 0.1008, 0], ["In", "8b", 0.1937, 0.3929, 0.0565], ["Ga", "4a", 0, 0.3061, 0.5945], ["O", "4a", 0, 0.2938, 0.2469], ["O", "4a", 0, 0.4512, 0.7831], ["O", "8b", 0.1588, 0.2278, 0.7785], ["O", "8b", 0.1634, 0.0256, 0.2713]], "relaxed_in": "r²SCAN", "starting_structure": "a calculated one from the Alexandria database"}, "ground_state": {"method": "r²SCAN", "program": "dft", "energy_above_hull_meV_per_atom": 83, "magnetic_order": "none"}, "notes_on_the_results": {"notes": ["Its energy isn't settled. The crystal itself has a lower form, into which the defect lets it relax. With both atoms back on their own sites, the supercell of 80 atoms relaxes to 14 meV per atom under the crystal, or 1.08 eV in all. There O has moved furthest, by 0.43 Å, and to within 0.1 Å the space group is Pna2_1. In a supercell of 80 atoms that repeats every 10.0 Å, the calculation gave 0.83 eV for the exchange of Ga–In2 (3.40 Å). The swap is set against the supercell relaxed without it, which lies 1.08 eV under the undistorted crystal. A lone swap's energy in this crystal may be very different, so nothing here counts as a value. A learned potential (PET-OMat) finds the crystal itself ready to distort, as DFT does, so DFT started from the undistorted crystal. Other minima weren't looked for, and one may be lower.", "The remaining notes are on the crystal's structure and ground state.", "Another structure of this formula, one from Alexandria in space group R-3, lies 64 meV per atom below the crystal."]}, "run_times": {"this_property": ["The learned potential PET-OMat, relaxations of a supercell with an antisite pair (80 atoms, 3 defect positions): 53 s on 16 vCPUs (Intel Xeon).", "r²SCAN relaxation in a fixed cell, 4 runs (80 atoms, 8 k-points): from 16 s (7 steps) to 2.2 min (10 steps) on 16 vCPUs, summing to 4.7 min.", "r²SCAN single point, 9 runs (80 atoms): from 31 s to 58 s (both of those: 8 k-points, spin-polarised) on 16 vCPUs (Intel Xeon), summing to 6.7 min.", "r²SCAN single point, 2 runs (20 atoms): 12 s (32 k-points) and 18 s (64 k-points) on 4 vCPUs (Intel Xeon).", "Together these used 3.3 vCPU-hours.", "Its runs, timed or not, include those on the perfect crystal."]}}